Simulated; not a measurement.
{"formula": "Ba2SnAs2", "space_group": "P4/mbm", "property": "band gap", "method": {"name": "HSE06, without phonons or spin–orbit coupling, but for the values that name the coupling", "program": "dft", "known_error": "In our tests HSE06 closed several narrow gaps, of up to 0.3 eV, and an optical one of 0.75 eV. A zero can also be false where the real crystal has a lower symmetry."}, "structure": {"cell": {"a": 7.931, "c": 4.863}, "sites": [["Ba", "4g", 0.1822, 0.6822, 0], ["Sn", "2b", 0, 0, 0.5], ["As", "4h", 0.3876, 0.8876, 0.5]], "relaxed_in": "r²SCAN+rVV10", "starting_structure": "a calculated one from the Alexandria database"}, "values": {"band_gap_eV": 0.0, "band_gap_with_spin_orbit_eV": 0.0}, "ground_state": {"method": "r²SCAN+rVV10", "program": "dft", "energy_above_hull_meV_per_atom": 112, "band_gap_eV": 0.0, "band_gap_with_spin_orbit_eV": 0.0, "magnetic_order": "none"}, "notes_on_the_results": {"notes": ["When HSE06 is made self-consistent with spin–orbit coupling, there is still no gap.", "The remaining notes are on the crystal's structure and ground state.", "Another structure of this formula, one built by analogy with a form of Ba₂GeAs₂, in space group P2_1/c, lies 100 meV per atom below the crystal."]}, "run_times": {"this_property": ["HSE06 single point with band energies (10 atoms, 54 k-points, bands at 9 k-points): 47 s on 16 vCPUs (Intel Xeon).", "r²SCAN+SOC single point with band energies (10 atoms, 90 k-points, with a search for the band edges over many further k-points): 45 s on 16 vCPUs (Intel Xeon).", "HSE06+SOC single point with band energies (10 atoms, 54 k-points, bands at 5 k-points): 70 s on 32 vCPUs (AMD EPYC).", "r²SCAN single point, 2 runs (10 atoms): 11 s (45 k-points) and 22 s (300 k-points) on 4 vCPUs (Intel Xeon).", "r²SCAN single point with band energies (10 atoms, 144 k-points, bands at 93 k-points): 10 s on 16 vCPUs (AMD EPYC).", "Together these used 67 vCPU-minutes."]}}